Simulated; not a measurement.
{"formula": "K2UBr2Cl4", "space_group": "C2/m", "property": "relaxed structure and formation energy", "method": {"name": "r²SCAN+U (U = 1 eV on uranium)", "program": "dft", "known_error": "On oxides and halides of Ce and uranium in our tests, it missed measured formation enthalpies by 0.04 eV per atom on average."}, "notes": ["A learned potential took the relaxation's first steps, and DFT finished it. No distortion of lower symmetry was looked for, except any that an order of spins or orbitals brings, so the crystal may be unstable against one.", "The values with spin–orbit coupling rest on a further run, with no atom moved and the spins started along c. All the others leave it out.", "The hull is built from a list of measured and predicted phases of these elements, in the same method. Most of those were relaxed by a learned potential and then loosely by DFT, which in a few left the potential's cell as it was.", "The energies of the metals with a U, and of O₂, F₂ and Cl₂, each have a shift that is fitted to measured formation enthalpies.", "The formation energy is relative to bcc K, uranium's fitted energy, solid Br₂ and Cl₂'s fitted energy.", "Our list of phases has no other structure of this formula, so none was compared.", "The moments on uranium are the spins alone, without the orbital moment, which opposes the spin and is usually as large or larger. The real moments on uranium, and their order, may be quite different, or they may vanish.", "Uranium has no stable isotope, so this crystal is radioactive.", "The formation energy isn't corrected for spin–orbit coupling.", "In our tests on UO₂, CeO₂ and CeF₃, the gap in r²SCAN+U was about 1 to 3 eV too narrow (against the measured gaps in Chen and Kaltsoyannis, J. Phys. Chem. C 126, 11426, 2022; Lukens et al., Chemical Science, 2023; and Itoh et al., Journal of Luminescence, 2009).", "With spin–orbit coupling a gap in r²SCAN+U is usually too narrow, so it needn't be nearer the real one than the gap without.", "r²SCAN+U can choose the wrong magnetic order, or give one to a crystal that really has none."], "caution": "Some of these results are doubtful; see the notes after them.", "structure": {"cell": {"a": 13.25, "b": 7.296, "c": 7.614, "beta": 124.4}, "sites": [["K", "4i", 0.2443, 0, 0.7761], ["U", "2a", 0, 0, 0], ["Br", "4i", 0.2472, 0, 0.3471], ["Cl", "8j", 0.0558, 0.2495, 0.8208]], "relaxed_in": "r²SCAN+U (U = 1 eV on uranium)", "before_relaxation": {"source": "a calculated one, made by putting other elements into a structure from the Materials Project or the Crystallography Open Database and relaxing it with the learned potential PET-OMat", "space_group": "C2/m", "cell": {"a": 13.561, "b": 7.664, "c": 7.804, "beta": 125.09}, "sites": [["K", "4i", 0.2461, 0, 0.7899], ["U", "2a", 0, 0, 0], ["Br", "4i", 0.2376, 0, 0.3554], ["Cl", "8j", 0.0618, 0.2389, 0.8364]]}}, "values": {"formation_energy_eV_per_atom": -2.075, "energy_above_hull_meV_per_atom": 12, "band_gap_eV": 1.73, "gap_is_direct": false, "least_direct_gap_eV": 1.77, "density_g_per_cm3": 3.38, "volume_Å3_per_atom": 33.74, "magnetic_order": "ferromagnetic", "kind_of_order_is_decided_in_this_method": false, "net_moment_μB_per_formula_unit": 2.0, "band_gap_with_spin_orbit_eV": 1.6, "dimensions_of_bonding": 3, "is_polar": false, "nearest_neighbours_Å": {"U–Cl": 2.62, "U–Br": 2.82, "K–Cl": 3.25}, "neighbours": {"K": "4 Cl (2 at 3.25 and 2 at 3.26 Å) and 3 Br (1 at 3.29 and 2 at 3.78 Å) [1 more Br at 4.33 Å]", "U": "4 Cl at 2.62 Å and 2 Br at 2.82 Å [UCl₄Br₂ octahedron]", "Br": "1 U at 2.82 Å and 3 K (1 at 3.29 and 2 at 3.78 Å)", "Cl": "1 U at 2.62 Å and 2 K at 3.25 and 3.26 Å"}, "lowest_mixture_of_other_formulas": [{"formula": "K2UCl6", "space_group": "P2_1/c", "share_of_atoms": 0.667, "formation_energy_eV_per_atom": -2.212, "structure_is_from": "Alexandria"}, {"formula": "K2UBr6", "space_group": "P2_1/c", "share_of_atoms": 0.333, "formation_energy_eV_per_atom": -1.836, "structure_is_from": "Alexandria"}], "energy_above_that_mixture_meV_per_atom": 12}, "notes_on_the_results": {"notes": ["The magnetic order is undecided, since the lowest states are too close to rank with confidence. The spins lie 7.3 Å or more apart and hardly couple, so they would be paramagnetic at all but the lowest temperatures.", "Occupations of the f shells' natural orbitals, out of 1 for each spin, with U = 1 eV on uranium: U, majority 1.00 × 2, 0.14, 0.13, 0.09, 0.05, 0.00 and minority 0.10 × 2, 0.09, 0.04, 0.03 × 2, 0.00. These 5f orbitals are found without spin–orbit coupling, which would mix them, so the real states are combinations of them.", "The electrons with a U may settle in several states, and this is the lowest that a search found in this cell.", "The band gap is indirect, from Γ to a point near k = (0, 0.58, 0). Both edges of the gap belong to the majority spin. The least direct gap within one spin lies at Γ. Here k is in the reciprocal axes of the conventional cell."]}, "run_times": {"relaxation_and_ground_state": ["The learned potential PET-OMat, first guess at the structure, which DFT may not use (9 atoms): 10 s on 4 vCPUs (Intel Xeon).", "r²SCAN+U single point, 9 runs: from 6 s (9 atoms, 36 k-points, light settings) to 4.5 min (9 atoms, 3×3×3 k-mesh, spin-polarised) on 4 vCPUs (Intel Xeon), summing to 7.8 min.", "r²SCAN+U single point, 7 runs (spin-polarised): from 11 s (18 atoms, 24 k-points, light settings) to 3.1 min (18 atoms, 64 k-points) on 16 vCPUs, summing to 7.0 min.", "r²SCAN+U search for the lowest filling of the orbitals, 2 runs (9 atoms, 2×2×2 k-mesh, spin-polarised, light settings): 67 s to 2.0 min each on 4 vCPUs (Intel Xeon).", "r²SCAN+U relaxation (9 atoms, 3×3×3 k-mesh, spin-polarised, 16 steps): 2.8 min on 16 vCPUs (AMD EPYC).", "r²SCAN+U single point with band energies, 2 runs (9 atoms, 128 k-points, spin-polarised): 39 s (bands at 86 k-points) and 57 s (bands at 36 k-points) on 16 vCPUs (Intel Xeon).", "r²SCAN+U single point with band energies (9 atoms, 3×3×3 k-mesh, bands at 17 k-points, spin-polarised): 59 s on 4 vCPUs (Intel Xeon).", "r²SCAN+U+SOC single point with band energies, 2 runs (9 atoms, 3×3×3 k-mesh): 83 s (bands at 17 k-points) and 2.5 min (with a search for the band edges over many further k-points) on 16 vCPUs.", "Together these used 4.9 vCPU-hours."]}}